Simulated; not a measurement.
{"material": "MoIr", "space_group": "Pmma (51)", "method": "Plane-wave PAW DFT in our DFT code, on a perfect, fully ordered crystal, which may really be disordered, or stable only at another pressure or temperature. The main method, r²SCAN, relaxed it at 0 K within its space group, and searched its primitive cell for a lower electronic or magnetic state. Its Fermi surface is in r²SCAN, PBEsol, LAK (the meta-GGA of Lebeda, Aschebrock and Kümmel), HSE06 and r²SCAN with spin–orbit coupling, all from that structure and any moments, with no further search. Spin–orbit coupling is left out unless it's named. The interpolated bands were cut into sheets at a row of energies, for a thermal mean at 295 K, and Chambers's formula was summed over the electrons' semiclassical orbits on them, without magnetic breakdown. Except in any section on phonons, the scattering isn't calculated. Every state is assumed to have either the same mean free path λ or the same relaxation time, whose size then cancels from the weak-field Hall coefficient. In r²SCAN with spin–orbit coupling the sheets are the program's coarser ones, since the run with the usual ones failed. The Hall tensors for assumed scattering in r²SCAN with spin–orbit coupling, at 295 K, and any bands' parts of them, come instead from further runs, in which our own code summed the weak-field limit of Chambers's formula over the sheets' triangles, with no orbits. Those sheets were cut at the usual accuracy, though in r²SCAN with spin–orbit coupling without the program's optional refinement.", "definitions": "The Hall tensor R is that of E = (R B) × J, and is negative for electrons. Its mean is a third of its trace. The Hall density is 1/|eR|, from that mean, and counts the carriers only for a single round pocket. ρλ is the resistivity times an equal path, and its mean is that of the mean conductivity. The Hall mobility is the size of the mean R over the mean resistivity, so in an anisotropic metal it mixes directions. It's left out where the anisotropy is extreme, or puts it above the mobility for every choice of axes. The ballistic conductance is per area of the named plane. x lies along a, y in the plane of a and b, and z at right angles to both.", "tests": "Our tests, as shares of a Hall tensor's largest component (or of 0.5e-10 m³/C, if that is more), for assumed scattering: in the main method, finer meshes and sheets moved about 4,000 metals' tensors at 0 K by a median 0.3%, about one in 100 by over 10%, and the worst by 56%. Our own sum over the triangles stands in for the orbits where the usual sheets failed, where ρλ differs over tenfold between directions, or where the tensors at 0 and 295 K lie very far apart. In PBEsol, VASP with BoltzTraP2 repeated 131 cells of up to 8 atoms within a median 2.5% for equal paths and 5% for equal times, though a tenth were over about 20% off, and the worst 73%. The finer settings moved the mean transverse magnetoresistance at 100 T nm by a median 0.3% of itself and up to 20%, where it's over 0.001%. HSE06's k-mesh is twice as coarse as the others', and neither it nor the phonons' meshes were tested.", "lab_check": "Our Hall coefficients missed their lab check, which was fixed beforehand for equal paths. In 15 nonmagnetic compounds at room temperature, two of them silicides and none an aluminide, the main method's differed from the measured ones by a median 59%, with one sign wrong, and 5 of 14 elements' signs were wrong too. For equal times the compounds' differed by 57%, with no sign wrong. With the phonons' own scattering they differed by 39%, with no sign wrong, in the 14 that gave a value. Most of the measurements are of films or were read off figures, and three doubtful ones were left out. Other studies of three of our worst misses, which we looked for only afterwards, differ from those used by up to tenfold and lie nearer to ours, so these figures may overstate our errors up to twofold.", "series": ["The Ir–Mo system: Hall coefficients", "Crystals in Pmma with 2 Mo and 2 X in the primitive cell: Hall coefficients"], "doubts": ["Some of these results are doubtful; see the notes after them."], "with_the_phonons'_scattering": {"method": "The linearised Boltzmann equation was solved at 295 K, at each functional's own 0 K lattice and without spin–orbit coupling, with harmonic phonons and their couplings from density-functional perturbation theory. It leaves out thermal expansion, anharmonicity, defects and all other scattering. The mean free path is ρλ over the resistivity, averaged over three axes.", "doubts": ["Some of these results are doubtful; see the notes after them."], "by_method": {"r²SCAN": {"Hall_coefficient_1e-10_m3_C": {"field along a": 2.76, "field along b": 3.49, "field along c": 2.01, "mean": 2.75}, "resistivity_uohm_cm": {"along a": 11.2, "along b": 11.3, "along c": 11.3, "mean": 11.3}, "mean_free_path_nm": 6.16, "Hall_mobility_cm2_V_s": 24.0, "cell_lengths_A": [4.431, 2.759, 4.82]}, "PBEsol": {"Hall_coefficient_1e-10_m3_C": {"field along a": 2.59, "field along b": 3.36, "field along c": 1.89, "mean": 2.61}, "resistivity_uohm_cm": {"along a": 9.51, "along b": 9.83, "along c": 10.3, "mean": 9.86}, "mean_free_path_nm": 6.92, "Hall_mobility_cm2_V_s": 26.0, "cell_lengths_A": [4.412, 2.747, 4.794]}, "RPBE": {"Hall_coefficient_1e-10_m3_C": {"field along a": 2.79, "field along b": 3.58, "field along c": 2.02, "mean": 2.8}, "resistivity_uohm_cm": {"along a": 11.4, "along b": 11.6, "along c": 12.0, "mean": 11.7}, "mean_free_path_nm": 6.06, "Hall_mobility_cm2_V_s": 24.0, "cell_lengths_A": [4.472, 2.786, 4.865]}}, "the_resistivity's_lab_check": "This method missed its lab check. At room temperature the main method differed from the measured phonon-limited resistivities of 10 compounds by a factor of 1.6 on average (7 too low). Studies of one compound can differ by 70%. It differed from 16 less certain values, most of which include defects' resistance, by a factor of 1.9 on average (15 too low).", "notes_on_the_results": {"doubts": ["In r²SCAN the program warned that its phonons hadn't converged with their meshes."]}}, "Hall_coefficient_at_295_K_for_assumed_scattering_1e-10_m3_C": {"r²SCAN": {"equal_mean_free_paths": {"field along a": 1.87, "field along b": 1.62, "field along c": 0.684, "mean": 1.39}, "equal_relaxation_times": {"field along a": 2.14, "field along b": 2.68, "field along c": 1.28, "mean": 2.04}}, "PBEsol": {"equal_mean_free_paths": {"field along a": 1.84, "field along b": 1.68, "field along c": 0.683, "mean": 1.4}, "equal_relaxation_times": {"field along a": 2.16, "field along b": 2.74, "field along c": 1.3, "mean": 2.07}}, "LAK": {"equal_mean_free_paths": {"field along a": 1.88, "field along b": 1.55, "field along c": 0.681, "mean": 1.37}, "equal_relaxation_times": {"field along a": 2.16, "field along b": 2.56, "field along c": 1.28, "mean": 2.0}}, "HSE06": {"equal_mean_free_paths": {"field along a": 1.92, "field along b": 1.54, "field along c": 0.715, "mean": 1.39}, "equal_relaxation_times": {"field along a": 2.07, "field along b": 2.44, "field along c": 1.19, "mean": 1.9}}, "r²SCAN with spin–orbit coupling": {"equal_mean_free_paths": {"field along a": 1.8, "field along b": 1.77, "field along c": 0.405, "mean": 1.32}, "equal_relaxation_times": {"field along a": 2.07, "field along b": 2.64, "field along c": 1.02, "mean": 1.91}}}, "its_mean_for_equal_paths": {"sign": "All 5 methods with a value have it positive, though they share that assumption.", "range_across_methods_1e-10_m3_C": 0.08, "as_percent_of_their_mean_size": 5.8}, "from_that_mean": {"r²SCAN": {"sign": "as of holes", "Hall_density_1e22_per_cm3": 4.48, "Hall_density_per_atom": 0.66, "Hall_mobility_for_each_nm_of_path_cm2_V_s": 2.04}, "PBEsol": {"sign": "as of holes", "Hall_density_1e22_per_cm3": 4.46, "Hall_density_per_atom": 0.658, "Hall_mobility_for_each_nm_of_path_cm2_V_s": 2.05}, "LAK": {"sign": "as of holes", "Hall_density_1e22_per_cm3": 4.56, "Hall_density_per_atom": 0.671, "Hall_mobility_for_each_nm_of_path_cm2_V_s": 1.98}, "HSE06": {"sign": "as of holes", "Hall_density_1e22_per_cm3": 4.48, "Hall_density_per_atom": 0.66, "Hall_mobility_for_each_nm_of_path_cm2_V_s": 2.0}, "r²SCAN with spin–orbit coupling": {"sign": "as of holes", "Hall_density_1e22_per_cm3": 4.71, "Hall_density_per_atom": 0.695, "Hall_mobility_for_each_nm_of_path_cm2_V_s": 1.8}}, "by_band_in_r²SCAN_for_equal_paths": {"about": "The bands near the Fermi level, upwards in energy, but for those with next to no part. Two that a screw axis sticks together on a face of the zone count as one.", "bands": [{"percent_of_the_conductivity": 4.2, "part_of_the_mean_Hall_coefficient_1e-10_m3_C": 0.25}, {"percent_of_the_conductivity": 20.1, "part_of_the_mean_Hall_coefficient_1e-10_m3_C": 0.615}, {"percent_of_the_conductivity": 61.2, "part_of_the_mean_Hall_coefficient_1e-10_m3_C": 0.751}, {"percent_of_the_conductivity": 14.5, "part_of_the_mean_Hall_coefficient_1e-10_m3_C": -0.224}]}, "magnetoresistance": {"about": "The rise of the resistivity in a field, in % and to no finer than 0.001, for equal paths. It depends only on the field times the path. A mean is over fields and currents along x, y and z. These values have no lab check.", "transverse_mean": {"r²SCAN": {"100 T nm": 0.92, "1000 T nm": 21.0}, "PBEsol": {"100 T nm": 0.94, "1000 T nm": 21.0}, "LAK": {"100 T nm": 0.91, "1000 T nm": 20.0}, "HSE06": {"100 T nm": 0.85, "1000 T nm": 19.0}, "r²SCAN with spin–orbit coupling": {"100 T nm": 1.1, "1000 T nm": 24.0}}, "longitudinal_mean": {"r²SCAN": {"100 T nm": 0.25, "1000 T nm": 5.1}, "PBEsol": {"100 T nm": 0.27, "1000 T nm": 5.3}, "LAK": {"100 T nm": 0.23, "1000 T nm": 4.9}, "HSE06": {"100 T nm": 0.2, "1000 T nm": 4.4}, "r²SCAN with spin–orbit coupling": {"100 T nm": 0.16, "1000 T nm": 3.9}}, "in_r²SCAN_at_100_T_nm": {"field along x": {"current along x": 0.33, "current along y": 0.16, "current along z": 0.45}, "field along y": {"current along x": 1.9, "current along y": 0.16, "current along z": 0.56}, "field along z": {"current along x": 1.9, "current along y": 0.5, "current along z": 0.27}}}, "Fermi_surface": {"r²SCAN": {"rho_lambda_1e-16_ohm_m2": {"along a": 6.41, "along b": 6.12, "along c": 8.36, "mean": 6.84}, "mean_speed_1e5_m_s": 6.8, "ballistic_conductance_1e15_S_m2": {"(001)": 0.895, "(100)": 1.1, "(010)": 1.14, "(110)": 1.18, "(101)": 1.05, "(011)": 1.11, "(111)": 1.14}}, "PBEsol": {"rho_lambda_1e-16_ohm_m2": {"along a": 6.33, "along b": 6.18, "along c": 8.39, "mean": 6.83}, "mean_speed_1e5_m_s": 6.53, "ballistic_conductance_1e15_S_m2": {"(001)": 0.895, "(100)": 1.11, "(010)": 1.13, "(110)": 1.17, "(101)": 1.06, "(011)": 1.1, "(111)": 1.14}}, "LAK": {"rho_lambda_1e-16_ohm_m2": {"along a": 6.48, "along b": 6.25, "along c": 8.43, "mean": 6.93}, "mean_speed_1e5_m_s": 6.79, "ballistic_conductance_1e15_S_m2": {"(001)": 0.888, "(100)": 1.09, "(010)": 1.12, "(110)": 1.15, "(101)": 1.04, "(011)": 1.09, "(111)": 1.12}}, "HSE06": {"rho_lambda_1e-16_ohm_m2": {"along a": 6.59, "along b": 6.15, "along c": 8.61, "mean": 6.97}, "mean_speed_1e5_m_s": 7.84, "ballistic_conductance_1e15_S_m2": {"(001)": 0.867, "(100)": 1.08, "(010)": 1.12, "(110)": 1.16, "(101)": 1.02, "(011)": 1.09, "(111)": 1.12}}, "r²SCAN with spin–orbit coupling": {"rho_lambda_1e-16_ohm_m2": {"along a": 7.53, "along b": 6.29, "along c": 8.58, "mean": 7.35}, "mean_speed_1e5_m_s": 6.24, "ballistic_conductance_1e15_S_m2": {"(001)": 0.867, "(100)": 0.966, "(010)": 1.1, "(110)": 1.1, "(101)": 0.969, "(011)": 1.06, "(111)": 1.07}}}, "at_0_K": {"Hall_coefficient_1e-10_m3_C": {"r²SCAN": {"equal_mean_free_paths": {"field along a": 1.92, "field along b": 1.61, "field along c": 0.73, "mean": 1.42}, "equal_relaxation_times": {"field along a": 2.15, "field along b": 2.7, "field along c": 1.27, "mean": 2.04}}}, "largest_change_of_a_component_with_finer_meshes_and_sheets_in_r²SCAN": {"equal_mean_free_paths": {"1e-10_m3_C": 0.002, "percent_of_the_largest_component": 0.1}, "equal_relaxation_times": {"1e-10_m3_C": 0.003, "percent_of_the_largest_component": 0.1}}}, "copper_calculated_likewise": {"Hall_coefficient_at_295_K_1e-10_m3_C": {"with_the_phonons'_scattering": {"r²SCAN": -0.399, "PBEsol": -0.389, "RPBE": -0.477}, "equal_mean_free_paths": {"r²SCAN": -0.357, "PBEsol": -0.358, "LAK": -0.35, "HSE06": -0.375}, "equal_relaxation_times": {"r²SCAN": -0.452, "PBEsol": -0.453, "LAK": -0.444, "HSE06": -0.472}}, "transverse_magnetoresistance_at_100_T_nm_percent": {"r²SCAN": 0.027, "PBEsol": 0.027, "LAK": 0.027, "HSE06": 0.028}}, "structure_in_r²SCAN": {"conventional_cell": {"lengths_A": [4.4313, 2.7594, 4.8199], "angles_deg": [90.0, 90.0, 90.0]}, "primitive_vectors_A": [[4.4313, 0.0, 0.0], [0.0, 2.7594, 0.0], [0.0, 0.0, 4.8199]], "fractional_sites": [["Mo", 0.25, 0.0, 0.1708], ["Mo", 0.75, 0.0, 0.8292], ["Ir", 0.25, 0.5, 0.6756], ["Ir", 0.75, 0.5, 0.3244]]}, "notes_on_the_results": {"doubts": ["In HSE06 the program warned of a possible lower state, with a gap or unpaired spins, though true metals can get that warning too. None was searched for."]}, "run_times": ["r²SCAN relaxation of the crystal, with a search for lower electronic states, in our DFT code (4 atoms): 88 s on 32 vCPUs (Intel Xeon).", "r²SCAN Fermi sheets at 295 K, with their orbits in a magnetic field, in our DFT code (4 atoms): 352 s on 16 vCPUs (Intel Xeon).", "r²SCAN Fermi sheets at 0 K, with their orbits in a magnetic field, in our DFT code, 2 runs (4 atoms): 52 to 87 s each on 16 vCPUs (Intel Xeon).", "PBEsol Fermi sheets at 295 K, with their orbits in a magnetic field, in our DFT code (4 atoms): 286 s on 16 vCPUs (Intel Xeon).", "LAK Fermi sheets at 295 K, with their orbits in a magnetic field, in our DFT code (4 atoms): 279 s on 16 vCPUs (Intel Xeon).", "HSE06 Fermi sheets at 295 K, with their orbits in a magnetic field, in our DFT code (4 atoms): 252 s on 16 vCPUs (Intel Xeon).", "r²SCAN with spin–orbit coupling Fermi sheets at 295 K, with their orbits in a magnetic field, in our DFT code, in which at least one calculation stopped for want of memory: 117 s on 16 vCPUs (Intel Xeon).", "r²SCAN with spin–orbit coupling Fermi sheets at 295 K, with their orbits in a magnetic field, in our DFT code (4 atoms): 89 s on 16 vCPUs (Intel Xeon).", "r²SCAN phonons and their Hall coefficient, in our DFT code (4 atoms): 768 s on 32 vCPUs (Intel Xeon).", "PBEsol relaxation of the crystal, with a search for lower electronic states, in our DFT code (4 atoms): 43 s on 32 vCPUs (AMD EPYC).", "PBEsol phonons and their Hall coefficient, in our DFT code (4 atoms): 642 s on 32 vCPUs (Intel Xeon).", "RPBE relaxation of the crystal, with a search for lower electronic states, in our DFT code (4 atoms): 36 s on 32 vCPUs (AMD EPYC).", "RPBE phonons and their Hall coefficient, in our DFT code (4 atoms): 856 s on 32 vCPUs (AMD EPYC 9755).", "r²SCAN with spin–orbit coupling Fermi sheets at 295 K, for the sum over their triangles, in our DFT code (4 atoms): 168 s on 16 vCPUs (Intel Xeon)."]}